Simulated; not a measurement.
{"formula": "Ag2BiS3", "space_group": "P-1", "property": "relaxed structure and formation energy", "method": {"name": "r²SCAN", "program": "dft", "known_error": "On compounds other than oxides and halides in our tests, it missed measured formation enthalpies by 0.06 eV per atom and volumes by 1.6% on average. Its competing phases and elements may have used one too. Put on one zero, their energies agreed within 0.13 meV per atom in nine of ten, but about one magnetic run in fifty ended in another state."}, "notes": ["A learned potential took the relaxation's first steps, and DFT finished it. No distortion of lower symmetry was looked for, except any that an order of spins or orbitals brings, so the crystal may be unstable against one.", "The values with spin–orbit coupling rest on a further run, with no atom moved. All the others leave it out. In our tests on four compounds of Pb, formation energies lay 0.12 eV per atom below measured enthalpies on average without the coupling, and 0.03 below with it.", "The hull is built from a list of measured and predicted phases of these elements, in the same method. Most of those were relaxed by a learned potential and then loosely by DFT, which in a few left the potential's cell as it was.", "In our tests the cohesive energies of 22 transition metals missed by 0.4 eV per atom on average, and a compound carries its elements' errors in proportion.", "Without spin–orbit coupling, which lowers free atoms of Tl, Pb, Bi and Po, the cohesive energy is too high.", "The states at the Fermi level are averaged over about 0.1 eV.", "A label such as Ag1 counts that element's sites, in the structure's order.", "The formation energy is relative to fcc Ag, rhombohedral Bi and orthorhombic S₈.", "Our list of phases has no other structure of this formula, so none was compared."], "values": {"formation_energy_eV_per_atom": -0.204, "energy_above_hull_meV_per_atom": 43, "cohesive_energy_eV_per_atom": 3.02, "band_gap_eV": 0.0, "states_at_fermi_level_per_eV_per_atom": 0.41, "unenhanced_sommerfeld_coefficient_mJ_per_K2_per_mol_of_atoms": 0.97, "density_g_per_cm3": 6.78, "volume_Å3_per_atom": 21.26, "magnetic_order": "none", "formation_energy_with_spin_orbit_eV_per_atom": -0.156, "band_gap_with_spin_orbit_eV": 0.0, "states_at_fermi_level_with_spin_orbit_per_eV_per_atom": 0.4, "dimensions_of_bonding": 3, "is_polar": false, "nearest_neighbours_Å": {"Ag–S": 2.49, "Bi–S": 2.67}, "neighbours": {"Ag1": "6 S (2 at 2.54, 2 at 2.61 and 2 at 3.01 Å) [AgS₆ octahedron, uneven bonds, angles 83 to 97°]", "Ag2": "6 S (2 at 2.49, 2 at 2.85 and 2 at 3.05 Å, the nearest two 180° apart) [AgS₆ octahedron, uneven bonds, angles 85 to 95°]", "Ag3": "6 S (4 at 2.59 to 2.68 and 2 at 3.01 to 3.04 Å) [AgS₆ octahedron, uneven bonds, angles 80 to 101°]", "Bi": "6 S at 2.67 to 3.04 Å [BiS₆ octahedron, uneven bonds, angles 83 to 97°]", "S1": "4 Ag at 2.60 to 3.04 Å and 2 Bi at 2.67 and 3.04 Å", "S2": "4 Ag (3 at 2.54 to 2.68 and 1 at 3.05 Å) and 2 Bi at 2.78 and 3.01 Å", "S3": "4 Ag (1 at 2.49, 1 at 2.68 and 2 at 3.01 Å) and 2 Bi at 2.67 and 2.83 Å"}, "shortest_distances_of_other_pairs_Å": {"Ag–Bi": 3.75, "Ag–Ag": 3.83, "Bi–Bi": 3.89}, "lowest_mixture_of_other_formulas": [{"formula": "AgBiS2", "space_group": "P3_121", "share_of_atoms": 0.667, "formation_energy_eV_per_atom": -0.32, "structure_is_from": "our own calculations"}, {"formula": "AgS2", "space_group": "Pa-3", "share_of_atoms": 0.167, "formation_energy_eV_per_atom": -0.08, "structure_is_by_analogy": true}, {"formula": "Ag2S", "space_group": "Cmcm", "share_of_atoms": 0.167, "formation_energy_eV_per_atom": -0.125, "structure_is_from": "the Materials Project"}], "energy_above_that_mixture_meV_per_atom": 43}, "structure": {"cell": {"a": 6.635, "b": 6.851, "c": 6.779, "alpha": 60.54, "beta": 71.96, "gamma": 82.07}, "sites": [["Ag", "1a", 0, 0, 0], ["Ag", "1f", 0.5, 0, 0.5], ["Ag", "2i", -0.0081, 0.6558, 0.678], ["Bi", "2i", 0.4965, 0.6648, 0.1721], ["S", "2i", 0.2326, 0.0451, 0.2228], ["S", "2i", 0.2012, 0.3297, 0.6234], ["S", "2i", 0.2864, 0.6823, 0.8594]], "relaxed_in": "r²SCAN", "before_relaxation": {"source": "a calculated one from the Alexandria database", "space_group": "P-1", "cell": {"a": 6.733, "b": 6.746, "c": 6.81, "alpha": 62.28, "beta": 72.57, "gamma": 79.06}, "sites": [["Ag", "1a", 0, 0, 0], ["Ag", "1f", 0.5, 0, 0.5], ["Ag", "2i", 0.0039, 0.6687, 0.6639], ["Bi", "2i", 0.4982, 0.6694, 0.1722], ["S", "2i", 0.2256, 0.0413, 0.2139], ["S", "2i", 0.2328, 0.3622, 0.569], ["S", "2i", 0.2784, 0.7101, 0.8547]]}}, "notes_on_the_results": {"notes": ["Through their 6 S, Ag1 and Ag3 each share edges with 8 Ag and 4 Bi, and corners with 2 Ag (Ag–S–Ag 168 to 172°) and 4 Bi. Through its 6 S, Ag2 shares edges with 6 Ag and 6 Bi, and corners with 6 Ag (Ag–S–Ag 168 to 172°). Through its 6 S, Bi shares edges with 9 Ag and 3 Bi, and corners with 6 Ag.", "No lower state came from starting with parallel or opposed spins."]}, "run_times": {"relaxation_and_ground_state": ["The learned potential PET-MAD, first guess at the structure, which DFT may not use (12 atoms): 10 s on 4 vCPUs (AMD EPYC).", "r²SCAN single point (12 atoms, 48 k-points, spin-polarised): 25 s on 4 vCPUs (AMD EPYC).", "r²SCAN single point, 12 runs: from 8 s (12 atoms, 180 k-points, light settings) to 22 s (12 atoms, 150 k-points, spin-polarised, light settings) on 16 vCPUs (AMD EPYC), summing to 2.8 min.", "r²SCAN relaxation (12 atoms, 180 k-points, 10 steps): 38 s on 16 vCPUs (AMD EPYC).", "r²SCAN single point with band energies (12 atoms, 210 k-points, bands at 484 k-points): 27 s on 16 vCPUs (AMD EPYC).", "r²SCAN single point with density of states (12 atoms, 100 k-points, 800-point k-mesh for the density of states): 17 s on 16 vCPUs (AMD EPYC).", "r²SCAN+SOC single point with density of states (12 atoms, 100 k-points, 800-point k-mesh for the density of states): 84 s on 16 vCPUs (AMD EPYC).", "Together these used 91 vCPU-minutes."]}}